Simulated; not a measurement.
{"material": "amorphous C₄₀Si₃₁H₂₉ at 1.736 g/cm³", "nominal_atomic_percent": {"C": 40.0, "H": 29.0, "Si": 31.0}, "how_its_cells_were_made": "Learned potentials (NEPs) cooled 6 melts of about 124 atoms (starting temperature 3400 to 4000 K) at 7.4 to 35 K/ps, at the stated density. Of several coolings of each, the amorphous one of lowest energy was annealed by the learned potential PET-MAD. The amorphous ones were 6 from the NEP fitted to PBEsol. VASP, in r²SCAN+rVV10 without spin, then relaxed each glass's atoms at 0 K. Springs hindered gas molecules from forming while it was hot. The density is an input. So fast a quench leaves far more dangling bonds than a real film has, and the composition may really crystallise or unmix.", "cell": "Number 3 of 6. One cell's values scatter about the glass's.", "atoms_in_the_cell": {"C": 50, "H": 36, "Si": 39}, "structure": {"method": "A learned potential's quench, last relaxed in r²SCAN+rVV10 by our DFT code.", "cubic_cell_side_angstrom": 11.833, "positions_angstrom": {"C": [[5.43, 8.73, 10.87], [11.41, 6.76, 8.99], [3.12, 9.75, 6.68], [9.49, 10.19, 4.14], [8.84, 5.61, 3.02], [3.55, 10.53, 0.98], [10.03, 0.33, 0.87], [2.82, 9.46, 2.15], [0.7, 11.29, 11.21], [1.09, 2.57, 11.66], [8.69, 2.41, 2.78], [1.1, 5.71, 11.56], [8.38, 10.98, 3.35], [8.83, 8.46, 1.8], [9.79, 6.73, 6.21], [1.12, 0.31, 2.04], [9.97, 9.68, 10.7], [3.23, 10.36, 9.67], [11.42, 1.68, 5.89], [10.36, 1.55, 11.8], [0.63, 9.33, 8.67], [7.11, 6.3, 0.45], [1.51, 0.04, 7.2], [7.63, 10.0, 6.83], [0.89, 6.91, 6.56], [0.57, 7.01, 2.71], [11.36, 9.51, 1.64], [1.7, 2.81, 3.06], [7.16, 10.82, 0.57], [10.41, 10.91, 6.99], [2.66, 0.16, 4.27], [1.53, 3.92, 9.11], [9.37, 9.46, 9.26], [11.27, 7.47, 3.74], [10.29, 6.72, 0.28], [3.78, 4.01, 11.17], [1.59, 4.07, 5.81], [11.2, 4.24, 1.74], [10.91, 4.33, 4.41], [10.66, 4.13, 10.49], [0.63, 9.89, 4.99], [11.5, 1.56, 9.0], [10.19, 8.22, 6.35], [10.85, 4.17, 7.42], [11.43, 0.91, 4.75], [5.79, 8.78, 1.88], [3.85, 6.98, 0.78], [2.85, 7.28, 9.46], [1.43, 8.71, 11.57], [1.47, 5.92, 3.42]], "H": [[2.42, 3.38, 5.99], [9.58, 4.06, 10.36], [7.06, 9.16, 7.23], [1.78, 4.8, 8.53], [2.45, 5.84, 2.93], [3.21, 8.7, 6.4], [6.38, 8.94, 10.36], [3.99, 11.15, 9.59], [4.31, 4.83, 10.68], [9.77, 4.01, 7.32], [2.68, 3.06, 3.49], [8.28, 0.39, 8.38], [4.11, 3.07, 10.71], [3.37, 6.39, 9.08], [8.06, 2.44, 3.68], [7.0, 0.03, 0.91], [3.79, 5.96, 1.18], [3.48, 0.79, 4.63], [9.5, 1.78, 11.16], [7.82, 5.52, 3.43], [6.95, 10.71, 6.35], [8.62, 8.66, 9.22], [4.95, 8.63, 8.27], [7.64, 11.41, 4.05], [2.15, 0.92, 7.34], [4.03, 7.37, 3.61], [8.03, 2.67, 1.94], [4.12, 10.16, 6.85], [3.37, 6.14, 5.49], [2.14, 3.09, 8.73], [8.59, 0.19, 10.41], [8.79, 6.5, 6.59], [4.1, 3.98, 0.38], [7.07, 5.4, 11.67], [0.86, 9.8, 3.92], [3.34, 1.72, 1.16]], "Si": [[1.92, 5.83, 5.38], [11.14, 6.01, 7.37], [8.65, 6.63, 1.38], [5.69, 7.43, 0.42], [4.11, 8.14, 2.33], [11.21, 5.93, 10.59], [10.76, 9.14, 7.94], [0.12, 9.67, 10.48], [10.12, 8.56, 0.41], [2.34, 7.11, 11.3], [0.03, 8.16, 5.42], [11.69, 11.23, 1.08], [2.37, 10.39, 11.34], [2.67, 11.21, 2.52], [2.07, 10.88, 5.66], [1.17, 7.52, 8.47], [1.87, 1.92, 1.35], [10.96, 10.99, 5.13], [0.56, 4.25, 3.22], [1.91, 4.1, 10.93], [1.17, 8.63, 1.62], [10.23, 8.88, 2.97], [8.89, 11.08, 11.5], [0.14, 1.16, 10.69], [11.67, 3.54, 5.9], [11.74, 5.96, 1.2], [11.21, 3.21, 0.21], [10.14, 6.08, 4.4], [4.13, 8.69, 9.51], [5.37, 9.97, 0.48], [9.8, 4.0, 2.93], [11.54, 3.4, 8.96], [9.15, 0.63, 2.43], [2.08, 10.38, 8.18], [9.08, 9.55, 5.81], [7.46, 9.66, 2.05], [1.11, 1.16, 3.67], [8.81, 10.88, 8.05], [11.57, 0.62, 7.47]]}}, "density": {"method": "It's an input.", "g_per_cm3": 1.74}, "pressure": {"method": "The static pressure at that density, in r²SCAN+rVV10 by our DFT code.", "known_error": "It was within 1.5 GPa of VASP's in 19 films. It depends on the quench, and isn't a prediction of a deposited film's stress.", "gpa": -2.0}, "thermal_conductivity": {"method": "Calculated by the harmonic theory of Allen and Feldman, in r²SCAN+rVV10 without spin, by our plane-wave PAW DFT code. That relaxed the cell's atoms again at its volume, to 0.003 eV/Å, and found its force constants by perturbation theory, at 500 eV and the k-point (¼, ¼, ¼). They were interpolated to 4×4×4 wavevectors. The long-ranged forces of the Born charges are left out in this cell, where the filled and empty levels at that k-point, which may be a defect's, lie within 0.5 eV, and the levels there are smeared by 0.05 eV. A mode's diffusivity sums its couplings to the others by the heat flux, and we gave that sum's delta function a Gaussian's standard deviation of 1.8 meV, which is four spacings of the lower half of the modes. The modes have Bose–Einstein statistics, and the structure is frozen at every temperature. Anharmonicity, the long free paths of sound waves, any electrons' heat and a film's interfaces are left out.", "known_error": "It failed its check, and can read far too low. For 17 films of silicon nitride, silicon and carbon at room temperature, it gave a median 0.7 of the measured value, and 0.4 to 1.0 for eight in ten. It told them apart no better than one constant does. Hydrogenated silicon came out at a third of the measured value, and a bulk diamond-like carbon at under a tenth. Three carbon films read 0.8 to 1.5 at room temperature, and 0.4 to 0.9 at 100 K.", "cautions": ["Some of these results are doubtful; see the notes after them."], "at_300_k_w_per_m_k": 0.652, "along_x_y_and_z_at_300_k_w_per_m_k": [0.426, 0.717, 0.813], "by_temperature_w_per_m_k": {"100 K": 0.286, "150 K": 0.426, "200 K": 0.527, "250 K": 0.6, "300 K": 0.652, "400 K": 0.719, "500 K": 0.757, "600 K": 0.78}, "notes_on_the_results": {"cautions": ["In this cell, halving or doubling the Gaussian changes the value at 100 K by 15%."]}}, "notes_on_the_results": {"remarks": ["The cells that count have small voids, as 3% of their volume lies over 2.5 Å from any atom."]}, "run_times": ["r²SCAN+rVV10 relaxation, perturbation theory and Allen–Feldman sums in our DFT code (125 atoms): 1,378 s on 16 vCPUs (AMD EPYC)."]}